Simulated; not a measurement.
{"fragment": "Rh(EtCp)", "formula": "RhC7H9", "abbreviations": {"EtCp": "ethylcyclopentadienyl, C7H9"}, "face": "Rh(211)", "about": "Part of a network of reactions for the thermal atomic layer deposition of Rh on itself. The slab was cut from the crystal at rev-vdW-DF2's lattice (a = 3.811 Å), and is 8.4 Å thick, with its lowest 50% of atoms held. It has (111) terraces three atoms wide, between (100) steps. In rev-vdW-DF2's tests of this slab with Cl, CO and an adatom, a finer k-mesh than the energies' moved an energy of adsorption by up to 0.02 eV (1.3%), a wider cell (where the site was the same) by 0.006 eV (0.4%), and more held layers by 0.03 eV (1.7%), where the percentages are of those energies' mean size. The clean slab has no moment in rev-vdW-DF2, but r²SCAN+rVV10 has a magnetic state that is 2 meV an atom lower, which isn't used.", "method": "Plane-wave PAW DFT. rev-vdW-DF2 made the structures and vibrations, from starts that learned potentials proposed, and r²SCAN+rVV10, optB88-vdW and RPBE are single points on those structures. optB88-vdW is close kin to rev-vdW-DF2, so their agreement shows little, and RPBE has no dispersion, so it binds large fragments too weakly. A star marks what is adsorbed. Each fragment is alone in its cell on a clean face, where a film that grows is crowded and rough. Energies are electronic, with no zero-point energy unless they say so. The slab is Rh72, with its lowest 36 atoms held, in a cell of 1.07 nm² by 25 Å, with a dipole correction. Its k-mesh is 2×2 shifted for structures and 3×3 for energies, which are extrapolated from a Gaussian smearing of 0.2 eV. Each energy had a search for lower electronic states. rev-vdW-DF2's also tested for a magnet, and the other methods have spin only where it found one. Free molecules and solids were relaxed in rev-vdW-DF2 too, in cells and meshes of their own, and each method has one cutoff for them and the slab. Atoms count as bonded within 1.22 times the sum of their covalent radii plus 0.1 Å, and hollows of different stacking aren't told apart. Wavenumbers are with the slab held still, so by the reduced mass the stretch of a bond to one of its atoms is too low, by up to about half where that atom is much the lighter.", "search": "The learned potential PET-MAD relaxed 112 starts, which were made by docking it at random sites. It then tried 96 changes to the lowest. Another learned potential relaxed 144 more starts. DFT relaxed 5 of the proposed structures.", "known_errors": ["Against 9 binding energies of H, O and small molecules on Ru, Rh and Ir, derived from measurements, the mean absolute error was 0.33 eV (29% of the mean size) in rev-vdW-DF2, 0.49 (43%) in r²SCAN+rVV10, 0.33 (29%) in optB88-vdW and 0.29 (25%) in RPBE. In rev-vdW-DF2, all of them were too strong. RPBE's error is mostly that of NH₃ and two alkanes, which it binds too weakly or not at all. In rev-vdW-DF2, 7 differences between them of over 0.2 eV (0.61 on average) were 25% off, and 100% had the right sign. So rev-vdW-DF2 missed our pass mark (0.2 eV and 25%, with differences under 50% off and 85% right in sign). Trends between faces are barely tested. No measured case had a halogen, a precursor or a large ligand, or was on Mo or a compound.", "In all 26 whole reactions that were checked against tabulated enthalpies (of metal halides, carbonyls and RuO₄), all four methods put the way from the gaseous precursor to the film too far uphill, by a mean 1.6 to 1.9 eV a molecule (47% to 57% of the mean size). Their spread doesn't show this error, and how it's shared among the steps is unknown.", "A random 75 early fragments were searched again, about three times as hard and from another seed. In rev-vdW-DF2 that found a state over 0.1 eV lower (3% of a mean formation energy) in 6 of them, by at most 0.8 eV. The larger ones among them had had about 50 to 65 starts on PET-MAD, where later ones have 112."], "first_starts_that_became_something_else_on_PET-MAD": {"RhH(cyclo[C(CH2CH3)CHCCHCH])*": 4, "Rh(cyclo[C(CH2CH3)CHCCHCH])* + H*": 2}, "formation_energy_eV": {"reaction": "Rh(solid) + 7 CH4(g) → Rh(EtCp)* + 9.5 H2(g)", "rev-vdW-DF2": 4.69, "r²SCAN+rVV10": 5.22, "optB88-vdW": 4.71, "RPBE": 7.07, "range": "2.38 eV, 44% of their mean size (0.53 eV without RPBE)", "signs": "agree"}, "in_rev-vdW-DF2": {"bonded": "Rh to 5 Rh; C to 1 Rh (×4)", "bonds_to_the_slab_Å": {"Rh1–Rh(s)": [2.54, 2.55, 2.61, 2.68, 2.68], "C9–Rh(s)": [2.27], "C10–Rh(s)": [2.17], "C12–Rh(s)": [2.2], "C14–Rh(s)": [2.23]}, "own_bonds_Å": {"C2–C6": 1.53, "C6–C9": 1.51, "C9–C10": 1.44, "C10–C12": 1.48, "C12–C14": 1.43, "Rh1–C16": 2.09, "C9–C16": 1.47, "C14–C16": 1.47}, "bader_charge_e": -0.05, "bader_charges_e": {"Rh1": 0.11, "C2": 0.02, "C6": 0.06, "C9": -0.07, "C10": -0.09, "C12": -0.09, "C14": -0.09, "C16": -0.12}, "work_function_eV": {"clean": 5.15, "with_it": 4.22}, "d_band_centre_of_the_bonded_atoms_when_clean_eV": -1.76, "largest_move_of_a_slab_atom_Å": 0.16, "wavenumbers_cm-1": "57 81 84 104 133 142 145 172 216 248 316 347 374 415 565 583 635 743 751 763 773 811 854 869 946 953 968 1025 1030 1043 1134 1175 1233 1264 1288 1309 1336 1359 1388 1402 1436 1440 2862 2893 2922 2986 3006 3018 3074 3091 3108", "poses_and_their_eV_above_it_on_the_structures_mesh": [["Rh to 5 Rh; C to 1 Rh (×4)", 0.0], ["Rh to 5 Rh; C to 1 Rh (×4)", 0.07], ["Rh to 5 Rh; C to 1 Rh (×3)", 0.11], ["Rh to 5 Rh", 0.25]], "structure_Å": "Rh1 0.00 0.00 0.72; C2 -2.31 1.87 2.80; H3 -2.94 2.62 3.29; H4 -1.30 1.94 3.23; H5 -2.25 2.13 1.73; C6 -2.90 0.47 2.99; H7 -3.00 0.25 4.07; H8 -3.94 0.44 2.58; C9 -2.10 -0.65 2.37; C10 -2.62 -1.94 2.01; H11 -3.66 -2.25 2.18; C12 -1.51 -2.91 2.00; H13 -1.66 -3.98 2.15; C14 -0.31 -2.20 2.35; H15 0.60 -2.66 2.73; C16 -0.65 -0.79 2.54; H17 -0.09 -0.16 3.25; Rh(s) -1.05 0.90 -1.42; Rh(s) 1.08 -0.84 -1.42; Rh(s) 1.39 1.71 -0.68; Rh(s) -0.36 -2.59 0.15; Rh(s) -2.47 -0.85 0.14"}, "notes_on_the_results": {"doubts": ["It has a ring that lies on the slab, and holds its Rh by only one carbon, so it's well on the way to splitting."]}, "run_times": ["a search for a fragment's poses with the learned potential PET-MAD (89 atoms): 858 s on 16 vCPUs (AMD EPYC).", "relaxations with a learned potential, and not DFT (89 atoms): 33 s on one shared H100.", "rev-vdW-DF2 relaxation of a slab, 6 runs (72 to 89 atoms): 34 to 800 s each on 16 vCPUs (AMD EPYC, Intel Xeon).", "rev-vdW-DF2 single point on a slab, with a search for lower electronic states, 3 runs (72 to 89 atoms): 25 to 825 s each on 16 vCPUs (AMD EPYC, Intel Xeon).", "r²SCAN+rVV10 single point on a slab, with a search for lower electronic states, 2 runs (72 to 89 atoms): 122 to 144 s each on 16 vCPUs (AMD EPYC).", "optB88-vdW single point on a slab, with a search for lower electronic states, 2 runs (72 to 89 atoms): 38 to 61 s each on 16 vCPUs (AMD EPYC).", "RPBE single point on a slab, with a search for lower electronic states, 2 runs (72 to 89 atoms): 29 to 66 s each on 16 vCPUs (AMD EPYC).", "rev-vdW-DF2 force constants of an adsorbate by finite differences in the DFT code, 3 runs (89 atoms): 616 to 1,906 s each on 16 vCPUs (AMD EPYC, Intel Xeon)."]}